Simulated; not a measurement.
{"formula": "C5H5CuN3O5", "space_group": "Pnma", "property": "refractive index and optical absorption", "method": {"name": "r²SCAN+rVV10 by independent particles, moved to HSE06's gap, without excitons, local fields, phonons or spin–orbit coupling", "program": "dft", "known_error": "We have no test on magnets, and in our tests on 54 other crystals with direct gaps over 1.2 eV, it missed the refractive index measured below the gap by 3% on average."}, "notes": ["The onsets share the error of HSE06's gap. In our tests on nine magnetic oxides of copper, HSE06's gap was always wider than the measured one, by 1.4 eV on average.", "The remaining notes are on the crystal's structure and ground state.", "Without a U, the gap in r²SCAN+rVV10 of a compound with moments on an open d shell can be several times too narrow.", "r²SCAN+rVV10 can choose the wrong magnetic order, or give one to a crystal that really has none."], "caution": "Some of these results are doubtful; see the notes after them.", "values": {"refractive_index_at_long_wavelengths": 1.72, "electronic_permittivity": 2.98, "refractive_index_at_589_nm": 1.76, "refractive_index_at_589_nm_by_polarisation": {"along a": 1.69, "along b": 1.73, "along c": 1.86}, "birefringence_at_long_wavelengths": 0.163, "birefringence_at_589_nm": 0.172, "abbe_number": 27, "onset_of_direct_absorption_at_1_per_μm_eV": 3.79, "onset_above_band_gap_eV": 0.03, "onset_of_direct_absorption_at_10_per_μm_eV": 3.82, "direct_absorption_at_589_nm_per_μm": 0, "efficiency_of_an_ideal_solar_cell_0.5_μm_thick_by_direct_absorption_percent": 0.3}, "structure": {"cell": {"a": 7.657, "b": 6.66, "c": 14.728}, "sites": [["Cu", "4c", 0.1162, 0.25, 0.1796], ["C", "4c", 0.2837, 0.25, 0.3598], ["C", "8d", 0.0685, 0.6462, 0.2608], ["C", "8d", 0.1294, 0.6459, 0.1075], ["O", "4c", 0.0192, 0.25, 0.5317], ["O", "4c", 0.2361, 0.25, 0.9574], ["O", "4c", 0.2959, 0.25, 0.2741], ["O", "4c", 0.3607, 0.25, 0.0905], ["O", "4c", 0.418, 0.25, 0.4088], ["N", "4c", 0.3717, 0.25, 0.0041], ["N", "8d", 0.1017, 0.5449, 0.1841], ["H", "4c", 0.1553, 0.25, 0.3933], ["H", "8d", 0.0421, 0.5627, 0.3224], ["H", "8d", 0.1515, 0.5612, 0.046]], "relaxed_in": "r²SCAN+rVV10", "starting_structure": "a measured one from the Crystallography Open Database"}, "ground_state": {"method": "r²SCAN+rVV10", "program": "dft", "energy_above_hull_meV_per_atom": 424, "magnetic_order": "antiferromagnetic"}, "notes_on_the_results": {"notes": ["Every transition is moved up by 2.14 eV, which makes the least direct gap 3.79 eV, as in HSE06. The band gap in HSE06 is 3.77 eV, and without phonons nothing is absorbed between the two.", "The transition across r²SCAN+rVV10's least direct gap is weak: its Kane energy 2|p|²/m is 0.02 eV, as a mean over polarisations (0.04 along a, 0.00 along b and 0.03 along c). Several states lie at each end, and the Kane energy is summed over those at one end. The first transition at that point whose mean Kane energy is 1 eV or more lies 2.37 eV higher. But absorption is strong just above that gap, so the transition across the least direct gap doesn't describe the edge.", "The polarisations' onsets lie close together: their spread, from where one reaches 1 per μm to where all do, is 0.03 eV.", "Up to 11 eV, the mean ε₂, smoothed by 0.1 eV, has 8 peaks, of which the lowest in energy and the most prominent are 0.87 at 3.9 eV, 3.1 at 6.4 eV, 4.8 at 7.8 eV and 1.9 at 9.8 eV.", "The shift exceeds the gap that it corrects, so the strength of the absorption near the edge is uncertain. Where that absorption is strong, the index is uncertain too, even at long wavelengths. In a magnet one shift for all transitions is crude, and those within an ion's own shell, which colour many such crystals, are missing. Local fields would lower the index and the absorption most for light polarised perpendicular to its layers. In our tests on four layered semiconductors, that index less the one within the layers was 0.2 to 0.6 too high, so a large birefringence may be half the real one, and a small one many times too small or of the wrong sign."]}, "run_times": {"this_property": ["HSE06 single point with band energies (152 atoms, 4 k-points, bands at 3 k-points, spin-polarised): 2.7 min on 32 vCPUs (AMD EPYC).", "r²SCAN+rVV10 single point with independent-particle optics (152 atoms, 32 k-points, 719 bands, k·p interpolation between the k-points, spin-polarised): 7.8 min on 16 vCPUs (AMD EPYC).", "r²SCAN+rVV10 single point with independent-particle optics (152 atoms, 32 k-points, 1 k-point for the optics, 195 empty bands, spin-polarised): 7.6 min on 16 vCPUs (AMD EPYC).", "Together these used 5.5 vCPU-hours."]}}